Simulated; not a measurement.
{"formula": "Rb6OsF12", "space_group": "R-3", "property": "Bader charges", "method": {"name": "r²SCAN, with Bader's analysis of the density", "program": "our DFT code", "known_error": "In our tests on over 100 crystals, our DFT code's and VASP's mean charges of an element differed by 0.01 e in the median, and by about 0.3 e at most, in perchlorates, where our DFT code's match a calculation with all the electrons."}, "notes": ["Sites are numbered by element in the order of the structure's list, and are given only where an element's atoms differ by 0.05 e or more.", "A Bader charge is not an oxidation state: in a salt it's usually smaller, and in an alloy it also counts how the atoms share the space.", "Our own script averages the atoms' charges, and gives any maximum of the density on a bond between two like atoms of a non-metal or metalloid to those atoms.", "The values leave out spin–orbit coupling.", "The remaining notes are on the crystal's structure and ground state.", "The magnetic orders were compared without spin–orbit coupling, which is strong on Os, and can change which is lowest.", "r²SCAN can choose the wrong magnetic order, or give one to a crystal that really has none."], "caution": "The crystal's structure or ground state is in some doubt; see the notes after the results.", "structure": {"cell": {"a": 12.04, "c": 11.048}, "sites": [["Rb", "18f", 0.027, 0.2351, 0.6434], ["Os", "3a", 0, 0, 0], ["F", "18f", 0.0201, 0.1379, 0.9023], ["F", "18f", 0.0207, 0.2266, 0.3959]], "relaxed_in": "r²SCAN", "starting_structure": "a calculated one from the Alexandria database"}, "values": {"mean_charges_e": {"Rb": 0.91, "Os": 2.76, "F": -0.69}, "charges_of_unlike_sites_e": {"F1": -0.62, "F2": -0.75}, "mean_basin_volumes_Å3": {"Rb": 27.5, "Os": 10.6, "F": 18.6}}, "ground_state": {"method": "r²SCAN", "program": "our DFT code", "energy_above_hull_meV_per_atom": 89, "magnetic_order": "ferromagnetic", "kind_of_order_is_decided_in_this_method": false}, "notes_on_the_results": {"notes": ["The basins leave out 14% of the cell, where the density is under 0.001 electrons per bohr³.", "The remaining notes are on the crystal's structure and ground state.", "The magnetic order is undecided, since the lowest states are too close to rank with confidence. The spins lie 7.9 Å or more apart and hardly couple, so they would be paramagnetic at all but the lowest temperatures.", "The Os ions lie on a symmetry axis and, by a rough count from the net moment, may have their d level partly filled. Uniform strains that split it led to no clearly lower state, but no run started from a Jahn–Teller distortion that alternates from ion to ion. So r²SCAN could have missed a gap that needs such a distortion, or an order of the orbitals or charges.", "Without a U, the gap in r²SCAN of a compound with moments on an open d shell can be several times too narrow."]}, "run_times": {"this_property": ["Our DFT code, r²SCAN single point with Bader charges (19 atoms, 224 k-points, spin-polarised): 71 s on 16 vCPUs (Intel Xeon)."]}}